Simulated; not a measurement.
{"material": "amorphous Zr₁O₁.₂₂N₀.₅₂ on Si", "family": "amorphous insulators on silicon, germanium and other cubic channels", "design": {"channel": "Si", "host": "Zr", "guest": null, "share": 0.2, "nitrogen": 0.3}, "what": "one periodic stack of amorphous Zr₁O₁.₂₂N₀.₅₂ and Si(001), with two interfaces", "formula": "Zr42N26O61Si88", "method": "A stack is periodic, with two abrupt interfaces on Si(001), and has no native oxide, interlayer, hydrogen or fixed charge. The insulator has just enough extra anions to take the electrons of the faces' cut bonds. The insulator was melted and quenched between the faces by the learned potential PET-MAD, with every mass set to 25 u, under restraints that keep the channel whole, its back bonds free of anions, the anions apart and the film unpolarised. Then r²SCAN relaxed it for up to about eight steps at one k-point, with the channel's inner planes held, and lined up the two sides by the potentials at their atoms. The insulator's edges are medians over 6 cells of the glass alone, which PET-MAD quenched and r²SCAN relaxed. They are from PBE0 with 1/ε∞ of exact exchange, in one snapshot of PET-MAD's zero-point and 300 K vibrations. The channel's edges are HSE06's at r²SCAN's lattice, with the valence edge raised as spin–orbit coupling raises r²SCAN's. The code is our DFT code, but for the channel's lattice and spin–orbit shift and the glass's ε∞, which are VASP's.", "check_against_measurements": {"summary": "This method failed its check, against internal photoemission from one group on 12 channels and photoemission from seven groups on silicon. Between channels, a change in the insulator's conduction edge over the channel's valence edge was 0.68 eV off (root mean square), where 0.5 was allowed and predicting no change gives 0.70. A change of insulator was 0.69 eV off for electrons, against 0.64, and 0.87 for holes, against 0.92. Without silica, both were about twice as far off as predicting no change. Against internal photoemission, the conduction edges of insulators other than silica lay 0.5 eV too low on silicon, on average, and 0.5 eV too high on germanium. Barriers for holes were 0.7 eV too high on average, and Al₂O₃'s and HfO₂'s on silicon 0.9 to 2.3 eV too high. Nine of the alloy channels weren't compared, SiGe among them. The channel's gap, which the barrier for electrons subtracts, is unchecked, as are the density, the permittivity and the bonds.", "properties": {}}, "caveats": ["The potential feels no long-range field, and it sets where the ions near the interface end up, and so the interface's dipole. Melting eight pairs again in r²SCAN moved their mean barriers by up to 0.7 eV, and the standard errors leave that out.", "A stack has a gap if r²SCAN gives it over 0.3 eV at its one k-point. The others are averaged in, and the mean is unsound if they are the majority.", "By our own rule, a cell is partly crystallised if its cations' strongest Bragg peak is over half a perfect crystal's. Glassy ones have 0.15 to 0.4 of it, and some lie between.", "The hybrid's gaps of these glasses can miss those of real films by about 2 eV either way. Silica's is 9.9 eV against a measured 8.9 (Afanas'ev and Stesmans, 2000)."], "why_null": "On silicon, melts by this potential put the conduction edges of Al₂O₃, AlN and ZrO₂ 0.9 to 1.7 eV below those from internal photoemission, so such melts' barriers are left null where the cations are mostly Al or mostly Zr.", "against_photoemission": "This very pair wasn't compared. In the check's ZrO₂ on Si, the insulator's conduction edge over the channel's valence edge is 0.57 eV below the median of 3 series of measurements (whose values span 1.0 eV), and the barrier for holes is 0.30 eV above the median of 3 series of measurements (whose values span 0.6 eV). Nitrogen moves the valence edge, and this design may miss by another amount.", "this_stack": {"electron_barrier_ev": null, "hole_barrier_ev": null, "r2scan_gap_at_one_k_point_ev": 1.118}, "mean_of_all_stacks": {"electron_barrier_ev": null, "hole_barrier_ev": null, "percent_with_a_gap": 90.0}, "partly_crystallised": false, "strongest_bragg_peak_of_the_cations": 0.26, "mean_atom_of_the_channel_faces": {"bonds_to_insulator_anions": 2.0, "bonds_to_insulator_cations": 0.0, "bonds_along_the_face": 0.0, "share_with_under_four_bonds": 0.0}, "largest_force_left_ev_angstrom": 0.339, "quench_ps": 13.8, "structure_from_learned_potential": {"lattice_angstrom": [[10.88, 0.0, 0.0], [0.0, 10.88, 0.0], [0.0, 0.0, 29.892]], "sites_fractional": [["Si", 0.0187, 0.0097, 0.4554], ["Si", 0.246, 0.1941, 0.4634], ["Si", 0.9885, 0.4642, 0.4462], ["Si", 0.261, 0.7787, 0.4533], ["Si", 0.4814, 0.9713, 0.4575], ["Si", 0.7694, 0.2785, 0.4622], ["Si", 0.5088, 0.5195, 0.4571], ["Si", 0.7377, 0.707, 0.4578], ["Si", 0.1398, 0.3507, 0.4107], ["Si", 0.3792, 0.111, 0.41], ["Si", 0.122, 0.8778, 0.4064], ["Si", 0.3689, 0.6262, 0.4111], ["Si", 0.6213, 0.3732, 0.414], ["Si", 0.8701, 0.1263, 0.4152], ["Si", 0.6321, 0.8646, 0.4151], ["Si", 0.8741, 0.6125, 0.4067], ["Si", 0.998, 0.2421, 0.3656], ["Si", 0.2495, 0.9997, 0.3623], ["Si", 0.9966, 0.747, 0.3638], ["Si", 0.2487, 0.4955, 0.3654], ["Si", 0.499, 0.2489, 0.3665], ["Si", 0.7495, 0.9981, 0.3676], ["Si", 0.5006, 0.7499, 0.3658], ["Si", 0.7429, 0.4928, 0.3636], ["Si", 0.125, 0.125, 0.3185], ["Si", 0.375, 0.375, 0.3185], ["Si", 0.125, 0.625, 0.3185], ["Si", 0.375, 0.875, 0.3185], ["Si", 0.625, 0.125, 0.3185], ["Si", 0.875, 0.375, 0.3185], ["Si", 0.625, 0.625, 0.3185], ["Si", 0.875, 0.875, 0.3185], ["Si", 0.0, 0.0, 0.273], ["Si", 0.25, 0.25, 0.273], ["Si", 0.0, 0.5, 0.273], ["Si", 0.25, 0.75, 0.273], ["Si", 0.5, 0.0, 0.273], ["Si", 0.75, 0.25, 0.273], ["Si", 0.5, 0.5, 0.273], ["Si", 0.75, 0.75, 0.273], ["Si", 0.125, 0.375, 0.2275], ["Si", 0.375, 0.125, 0.2275], ["Si", 0.125, 0.875, 0.2275], ["Si", 0.375, 0.625, 0.2275], ["Si", 0.625, 0.375, 0.2275], ["Si", 0.875, 0.125, 0.2275], ["Si", 0.625, 0.875, 0.2275], ["Si", 0.875, 0.625, 0.2275], ["Si", 0.0, 0.25, 0.182], ["Si", 0.25, 0.0, 0.182], ["Si", 0.0, 0.75, 0.182], ["Si", 0.25, 0.5, 0.182], ["Si", 0.5, 0.25, 0.182], ["Si", 0.75, 0.0, 0.182], ["Si", 0.5, 0.75, 0.182], ["Si", 0.75, 0.5, 0.182], ["Si", 0.125, 0.125, 0.1365], ["Si", 0.375, 0.375, 0.1365], ["Si", 0.125, 0.625, 0.1365], ["Si", 0.375, 0.875, 0.1365], ["Si", 0.625, 0.125, 0.1365], ["Si", 0.875, 0.375, 0.1365], ["Si", 0.625, 0.625, 0.1365], ["Si", 0.875, 0.875, 0.1365], ["Si", 0.9997, 0.0063, 0.089], ["Si", 0.2519, 0.2479, 0.09], ["Si", 0.0, 0.4999, 0.0909], ["Si", 0.2496, 0.7524, 0.0897], ["Si", 0.4984, 0.0036, 0.0883], ["Si", 0.7507, 0.251, 0.0873], ["Si", 0.5031, 0.4973, 0.089], ["Si", 0.7469, 0.7541, 0.0942], ["Si", 0.1261, 0.3746, 0.0454], ["Si", 0.374, 0.1287, 0.0396], ["Si", 0.1293, 0.8831, 0.0437], ["Si", 0.378, 0.6285, 0.045], ["Si", 0.633, 0.3795, 0.0387], ["Si", 0.8838, 0.137, 0.0395], ["Si", 0.6346, 0.8797, 0.0464], ["Si", 0.8713, 0.6323, 0.0504], ["Si", 0.0276, 0.2508, 0.9909], ["Si", 0.2248, 0.0235, 0.9925], ["Si", 0.9798, 0.7699, 0.006], ["Si", 0.2671, 0.4835, 0.0021], ["Si", 0.4825, 0.2768, 0.9935], ["Si", 0.7819, 0.9807, 0.9993], ["Si", 0.5276, 0.7358, 0.0034], ["Si", 0.7399, 0.54, 0.9981], ["O", 0.4355, 0.4692, 0.502], ["O", 0.9788, 0.9185, 0.7411], ["N", 0.0101, 0.5918, 0.6392], ["O", 0.2071, 0.5142, 0.9521], ["Zr", 0.3987, 0.8472, 0.9042], ["O", 0.6523, 0.2236, 0.711], ["O", 0.7029, 0.5802, 0.8436], ["N", 0.999, 0.3656, 0.832], ["N", 0.0824, 0.342, 0.5441], ["O", 0.9731, 0.6027, 0.8743], ["O", 0.2331, 0.786, 0.8794], ["Zr", 0.8096, 0.5339, 0.6275], ["Zr", 0.9237, 0.9909, 0.8087], ["O", 0.2307, 0.5266, 0.8607], ["Zr", 0.836, 0.7711, 0.7305], ["N", 0.2872, 0.7866, 0.6208], ["Zr", 0.9267, 0.9592, 0.5635], ["Zr", 0.0133, 0.5353, 0.7082], ["O", 0.1792, 0.4499, 0.675], ["Zr", 0.3496, 0.4574, 0.9055], ["O", 0.8397, 0.6092, 0.6971], ["Zr", 0.6973, 0.967, 0.8901], ["N", 0.7395, 0.1096, 0.8477], ["O", 0.9104, 0.3779, 0.7251], ["Zr", 0.3616, 0.1272, 0.9068], ["O", 0.5077, 0.2215, 0.9432], ["O", 0.6954, 0.4055, 0.6626], ["O", 0.0802, 0.5408, 0.4818], ["O", 0.0274, 0.7865, 0.5725], ["N", 0.1354, 0.4501, 0.7592], ["N", 0.4788, 0.6818, 0.5662], ["O", 0.3479, 0.9131, 0.7558], ["O", 0.0567, 0.0096, 0.6109], ["O", 0.9502, 0.1442, 0.5516], ["O", 0.3735, 0.8689, 0.4717], ["O", 0.9435, 0.6501, 0.7824], ["N", 0.2194, 0.6765, 0.7835], ["Zr", 0.0042, 0.5264, 0.9334], ["Zr", 0.9327, 0.2554, 0.8798], ["O", 0.1298, 0.6965, 0.7056], ["N", 0.3858, 0.3651, 0.7231], ["Zr", 0.62, 0.523, 0.7887], ["O", 0.7081, 0.8887, 0.7095], ["O", 0.1789, 0.9409, 0.685], ["Zr", 0.1197, 0.9339, 0.8778], ["N", 0.6185, 0.6262, 0.9785], ["O", 0.0293, 0.6842, 0.9655], ["O", 0.4839, 0.1922, 0.8101], ["Zr", 0.8469, 0.7285, 0.846], ["Zr", 0.6229, 0.6001, 0.9081], ["O", 0.9271, 0.8387, 0.6639], ["O", 0.304, 0.055, 0.5815], ["O", 0.8009, 0.8493, 0.7961], ["O", 0.6536, 0.6821, 0.7534], ["Zr", 0.089, 0.7631, 0.6403], ["Zr", 0.2993, 0.5469, 0.7292], ["Zr", 0.4703, 0.6987, 0.6432], ["Zr", 0.3505, 0.6654, 0.8299], ["Zr", 0.4213, 0.9974, 0.8123], ["Zr", 0.0295, 0.2809, 0.7709], ["Zr", 0.6218, 0.2624, 0.871], ["N", 0.2112, 0.2123, 0.7645], ["O", 0.8683, 0.1475, 0.7693], ["O", 0.884, 0.8739, 0.9866], ["Zr", 0.461, 0.1326, 0.5589], ["N", 0.0036, 0.3272, 0.9414], ["N", 0.6861, 0.5284, 0.5723], ["O", 0.5397, 0.4323, 0.8952], ["Zr", 0.5141, 0.3334, 0.6666], ["O", 0.974, 0.9311, 0.4988], ["N", 0.2644, 0.9834, 0.9383], ["O", 0.7302, 0.2457, 0.514], ["N", 0.9267, 0.8826, 0.8715], ["Zr", 0.097, 0.4425, 0.6076], ["Zr", 0.2973, 0.7129, 0.5585], ["Zr", 0.5055, 0.4787, 0.5731], ["O", 0.1065, 0.9145, 0.8099], ["O", 0.6145, 0.6217, 0.4727], ["Zr", 0.8845, 0.3311, 0.5464], ["O", 0.7316, 0.0276, 0.9507], ["Zr", 0.0811, 0.5449, 0.8158], ["O", 0.6634, 0.3397, 0.8044], ["O", 0.0359, 0.1924, 0.6971], ["N", 0.8095, 0.7305, 0.5076], ["O", 0.4371, 0.6398, 0.8998], ["Zr", 0.9933, 0.0179, 0.6777], ["O", 0.5167, 0.0434, 0.5033], ["N", 0.9011, 0.3577, 0.6197], ["O", 0.3756, 0.3871, 0.9787], ["O", 0.4707, 0.819, 0.9637], ["O", 0.3694, 0.1628, 0.6682], ["N", 0.5052, 0.0194, 0.8872], ["Zr", 0.343, 0.9778, 0.6461], ["O", 0.6953, 0.7738, 0.8905], ["Zr", 0.5342, 0.8332, 0.7376], ["N", 0.4359, 0.5154, 0.7963], ["Zr", 0.9843, 0.6742, 0.5212], ["O", 0.5783, 0.9999, 0.7713], ["Zr", 0.6749, 0.1631, 0.7745], ["O", 0.8232, 0.0828, 0.657], ["N", 0.8853, 0.3802, 0.4753], ["Zr", 0.6711, 0.9278, 0.6423], ["O", 0.7571, 0.9114, 0.5782], ["O", 0.8149, 0.5286, 0.9494], ["N", 0.6603, 0.7366, 0.6296], ["O", 0.5058, 0.2912, 0.5937], ["O", 0.0213, 0.1026, 0.8574], ["Zr", 0.174, 0.8426, 0.7514], ["Zr", 0.667, 0.7182, 0.5608], ["O", 0.1912, 0.745, 0.5006], ["Zr", 0.1432, 0.1693, 0.5657], ["N", 0.4639, 0.5017, 0.6413], ["Zr", 0.2238, 0.4266, 0.5115], ["N", 0.2973, 0.2376, 0.5159], ["O", 0.4212, 0.6819, 0.7132], ["O", 0.3315, 0.2966, 0.8741], ["O", 0.2755, 0.0451, 0.8534], ["N", 0.4555, 0.8213, 0.833], ["O", 0.9363, 0.5343, 0.5598], ["N", 0.4913, 0.8871, 0.6728], ["N", 0.2402, 0.5344, 0.5669], ["O", 0.5386, 0.0304, 0.6059], ["Zr", 0.2291, 0.2634, 0.6938], ["O", 0.1717, 0.2612, 0.622], ["Zr", 0.8286, 0.2701, 0.677], ["Zr", 0.3482, 0.3127, 0.7912], ["O", 0.7662, 0.3261, 0.8958], ["O", 0.1287, 0.1018, 0.4763], ["O", 0.1242, 0.1354, 0.9815]]}, "structure_after_r2scan": {"lattice_angstrom": [[10.88, 0.0, 0.0], [0.0, 10.88, 0.0], [0.0, 0.0, 29.892]], "sites_fractional": [["Si", 0.0175, 0.0114, 0.4537], ["Si", 0.2434, 0.1951, 0.4627], ["Si", 0.9879, 0.462, 0.4461], ["Si", 0.2597, 0.7784, 0.4526], ["Si", 0.4793, 0.9711, 0.4569], ["Si", 0.7675, 0.2788, 0.4613], ["Si", 0.506, 0.5218, 0.4569], ["Si", 0.7362, 0.7075, 0.4585], ["Si", 0.139, 0.3505, 0.4102], ["Si", 0.3783, 0.1113, 0.4097], ["Si", 0.1213, 0.8779, 0.4058], ["Si", 0.368, 0.6274, 0.4106], ["Si", 0.6191, 0.3749, 0.4142], ["Si", 0.8682, 0.1271, 0.4146], ["Si", 0.6322, 0.865, 0.4153], ["Si", 0.8743, 0.6126, 0.4075], ["Si", 0.9972, 0.2418, 0.3649], ["Si", 0.2495, 0.9995, 0.3619], ["Si", 0.9958, 0.7462, 0.3636], ["Si", 0.2485, 0.4954, 0.3652], ["Si", 0.4989, 0.2492, 0.3661], ["Si", 0.749, 0.9977, 0.367], ["Si", 0.5009, 0.7506, 0.3656], ["Si", 0.743, 0.4933, 0.3637], ["Si", 0.125, 0.125, 0.3185], ["Si", 0.375, 0.375, 0.3185], ["Si", 0.125, 0.625, 0.3185], ["Si", 0.375, 0.875, 0.3185], ["Si", 0.625, 0.125, 0.3185], ["Si", 0.875, 0.375, 0.3185], ["Si", 0.625, 0.625, 0.3185], ["Si", 0.875, 0.875, 0.3185], ["Si", 0.0, 0.0, 0.273], ["Si", 0.25, 0.25, 0.273], ["Si", 0.0, 0.5, 0.273], ["Si", 0.25, 0.75, 0.273], ["Si", 0.5, 0.0, 0.273], ["Si", 0.75, 0.25, 0.273], ["Si", 0.5, 0.5, 0.273], ["Si", 0.75, 0.75, 0.273], ["Si", 0.125, 0.375, 0.2275], ["Si", 0.375, 0.125, 0.2275], ["Si", 0.125, 0.875, 0.2275], ["Si", 0.375, 0.625, 0.2275], ["Si", 0.625, 0.375, 0.2275], ["Si", 0.875, 0.125, 0.2275], ["Si", 0.625, 0.875, 0.2275], ["Si", 0.875, 0.625, 0.2275], ["Si", 0.0, 0.25, 0.182], ["Si", 0.25, 0.0, 0.182], ["Si", 0.0, 0.75, 0.182], ["Si", 0.25, 0.5, 0.182], ["Si", 0.5, 0.25, 0.182], ["Si", 0.75, 0.0, 0.182], ["Si", 0.5, 0.75, 0.182], ["Si", 0.75, 0.5, 0.182], ["Si", 0.125, 0.125, 0.1365], ["Si", 0.375, 0.375, 0.1365], ["Si", 0.125, 0.625, 0.1365], ["Si", 0.375, 0.875, 0.1365], ["Si", 0.625, 0.125, 0.1365], ["Si", 0.875, 0.375, 0.1365], ["Si", 0.625, 0.625, 0.1365], ["Si", 0.875, 0.875, 0.1365], ["Si", 0.0004, 0.0052, 0.0893], ["Si", 0.25, 0.2493, 0.0901], ["Si", 0.9982, 0.5018, 0.0915], ["Si", 0.2498, 0.7525, 0.0893], ["Si", 0.497, 0.0046, 0.0884], ["Si", 0.7496, 0.2509, 0.0882], ["Si", 0.5013, 0.4995, 0.089], ["Si", 0.7455, 0.7561, 0.0949], ["Si", 0.1187, 0.373, 0.0458], ["Si", 0.3741, 0.1319, 0.0395], ["Si", 0.1272, 0.8807, 0.043], ["Si", 0.3782, 0.6305, 0.0432], ["Si", 0.6319, 0.3809, 0.0402], ["Si", 0.8826, 0.1372, 0.0411], ["Si", 0.6314, 0.8797, 0.0464], ["Si", 0.871, 0.6358, 0.0517], ["Si", 0.021, 0.2507, 0.9893], ["Si", 0.2212, 0.0291, 0.9947], ["Si", 0.9762, 0.7691, 0.0041], ["Si", 0.2616, 0.4812, 0.0045], ["Si", 0.4822, 0.283, 0.994], ["Si", 0.7805, 0.9814, 0.0023], ["Si", 0.5361, 0.7315, 0.0018], ["Si", 0.7447, 0.5361, 0.0011], ["O", 0.4318, 0.471, 0.5015], ["O", 0.9747, 0.9167, 0.7388], ["N", 0.0025, 0.587, 0.6397], ["O", 0.196, 0.5105, 0.9553], ["Zr", 0.3753, 0.8552, 0.9071], ["O", 0.6366, 0.225, 0.714], ["O", 0.6738, 0.6129, 0.8482], ["N", 0.9749, 0.3783, 0.8317], ["N", 0.0787, 0.3393, 0.5454], ["O", 0.9539, 0.6175, 0.8729], ["O", 0.2062, 0.8023, 0.8805], ["Zr", 0.8016, 0.525, 0.6269], ["Zr", 0.9186, 0.9902, 0.8014], ["O", 0.2037, 0.5311, 0.8636], ["Zr", 0.8241, 0.7612, 0.7278], ["N", 0.2814, 0.7878, 0.6201], ["Zr", 0.9191, 0.9529, 0.5605], ["Zr", 0.0013, 0.529, 0.7099], ["O", 0.1669, 0.4432, 0.6768], ["Zr", 0.3311, 0.4635, 0.9068], ["O", 0.8242, 0.6019, 0.6934], ["Zr", 0.6861, 0.9965, 0.8951], ["N", 0.7288, 0.1483, 0.8567], ["O", 0.9054, 0.3708, 0.7262], ["Zr", 0.3639, 0.1378, 0.9093], ["O", 0.5134, 0.2356, 0.9426], ["O", 0.6874, 0.3951, 0.6613], ["O", 0.078, 0.5362, 0.4828], ["O", 0.0221, 0.7814, 0.5715], ["N", 0.1291, 0.445, 0.762], ["N", 0.4717, 0.6809, 0.5665], ["O", 0.3457, 0.912, 0.7591], ["O", 0.0467, 0.0056, 0.6092], ["O", 0.9442, 0.1405, 0.5504], ["O", 0.3722, 0.8685, 0.4712], ["O", 0.9448, 0.6368, 0.768], ["N", 0.202, 0.6829, 0.784], ["Zr", 0.0025, 0.5246, 0.9308], ["Zr", 0.9107, 0.261, 0.877], ["O", 0.1408, 0.6889, 0.7034], ["N", 0.3753, 0.3684, 0.7239], ["Zr", 0.599, 0.5428, 0.793], ["O", 0.7014, 0.8911, 0.7095], ["O", 0.1757, 0.943, 0.6845], ["Zr", 0.1108, 0.9554, 0.8742], ["N", 0.6301, 0.6228, 0.9776], ["O", 0.0251, 0.6867, 0.9628], ["O", 0.4714, 0.1912, 0.8078], ["Zr", 0.8326, 0.7524, 0.856], ["Zr", 0.5809, 0.6461, 0.9094], ["O", 0.924, 0.8315, 0.6646], ["O", 0.2967, 0.0557, 0.5803], ["O", 0.8082, 0.8337, 0.7963], ["O", 0.6438, 0.6876, 0.7529], ["Zr", 0.0826, 0.7549, 0.64], ["Zr", 0.2864, 0.5544, 0.7311], ["Zr", 0.4621, 0.6992, 0.6435], ["Zr", 0.3237, 0.6716, 0.8329], ["Zr", 0.4151, 0.9999, 0.815], ["Zr", 0.0227, 0.2729, 0.7754], ["Zr", 0.6188, 0.3062, 0.8744], ["N", 0.2055, 0.2098, 0.766], ["O", 0.8419, 0.1427, 0.7683], ["O", 0.8792, 0.8752, 0.9861], ["Zr", 0.4531, 0.1352, 0.5573], ["N", 0.0011, 0.3167, 0.9377], ["N", 0.6768, 0.5316, 0.5724], ["O", 0.5229, 0.4632, 0.8994], ["Zr", 0.5027, 0.3328, 0.6675], ["O", 0.9685, 0.932, 0.496], ["N", 0.264, 0.9948, 0.9405], ["O", 0.7262, 0.2451, 0.5128], ["N", 0.9176, 0.9172, 0.8712], ["Zr", 0.0911, 0.4373, 0.6094], ["Zr", 0.2908, 0.7116, 0.5584], ["Zr", 0.4976, 0.4786, 0.5738], ["O", 0.1011, 0.9211, 0.8079], ["O", 0.6119, 0.6234, 0.4727], ["Zr", 0.8804, 0.3238, 0.5463], ["O", 0.7224, 0.0411, 0.9568], ["Zr", 0.0596, 0.5477, 0.8143], ["O", 0.6408, 0.3609, 0.8059], ["O", 0.0281, 0.183, 0.7005], ["N", 0.8054, 0.7315, 0.5088], ["O", 0.3906, 0.6482, 0.9046], ["Zr", 0.9871, 0.015, 0.6753], ["O", 0.5137, 0.0426, 0.503], ["N", 0.8934, 0.3512, 0.6205], ["O", 0.3697, 0.3874, 0.9798], ["O", 0.4984, 0.8001, 0.9541], ["O", 0.3612, 0.1644, 0.6689], ["N", 0.4945, 0.023, 0.8882], ["Zr", 0.3369, 0.9804, 0.6444], ["O", 0.6945, 0.8036, 0.8971], ["Zr", 0.5278, 0.8401, 0.7362], ["N", 0.4141, 0.5276, 0.7983], ["Zr", 0.9769, 0.6655, 0.5218], ["O", 0.5785, 0.9961, 0.7782], ["Zr", 0.655, 0.1731, 0.7774], ["O", 0.8134, 0.0798, 0.658], ["N", 0.8847, 0.3776, 0.4748], ["Zr", 0.662, 0.9327, 0.6419], ["O", 0.7511, 0.9125, 0.5787], ["O", 0.844, 0.5112, 0.9614], ["N", 0.6496, 0.7415, 0.6298], ["O", 0.4948, 0.2917, 0.5938], ["O", 0.0086, 0.132, 0.8367], ["Zr", 0.1683, 0.8448, 0.7491], ["Zr", 0.6585, 0.7192, 0.5615], ["O", 0.1889, 0.7424, 0.4995], ["Zr", 0.1358, 0.1652, 0.5659], ["N", 0.459, 0.5036, 0.6419], ["Zr", 0.2194, 0.4242, 0.5132], ["N", 0.2948, 0.2371, 0.515], ["O", 0.415, 0.6832, 0.7142], ["O", 0.3339, 0.3036, 0.8741], ["O", 0.2695, 0.0571, 0.8552], ["N", 0.4391, 0.8206, 0.8419], ["O", 0.9275, 0.5279, 0.5607], ["N", 0.4827, 0.8905, 0.673], ["N", 0.2364, 0.5315, 0.5687], ["O", 0.5272, 0.0314, 0.6057], ["Zr", 0.2193, 0.2617, 0.6953], ["O", 0.1613, 0.2539, 0.6232], ["Zr", 0.8182, 0.2646, 0.6789], ["Zr", 0.3377, 0.3162, 0.7907], ["O", 0.766, 0.3732, 0.8939], ["O", 0.1263, 0.1023, 0.4755], ["O", 0.1171, 0.1345, 0.9836]]}, "definitions": "The barrier for holes is the channel's valence edge less the insulator's, and that for electrons is the insulator's conduction edge less the channel's. By our own rule, the glass's valence edge passes over one filled level for every 20 anions, which in oxides usually puts it 0.2 to 0.7 eV under the highest, and with nitrogen can put it further. Its conduction edge passes over up to as many empty levels that are spread over fewer than ten atoms.", "run_times": ["r²SCAN and HSE06 on the channel's crystal in our DFT code (8 atoms): 26 s on 16 vCPUs (Intel Xeon).", "melt, quench and vibrations of the glass with PET-MAD, 6 runs (104 atoms): 971 to 1,063 s each on 4 vCPUs (Intel Xeon).", "r²SCAN relaxation of the glass in our DFT code, 6 runs (104 atoms): 170 to 737 s each on 16 vCPUs (AMD EPYC, Intel Xeon).", "levels of the glass in our DFT code, once with HSE06 and twice with dielectric-dependent PBE0, 6 runs (104 atoms): 196 to 288 s each on 16 vCPUs (AMD EPYC).", "melt and quench of the insulator on the channel with PET-MAD, 10 runs (217 atoms): 793 to 1,263 s each on 16 vCPUs (AMD EPYC, Intel Xeon).", "r²SCAN relaxation of the stack in our DFT code, 10 runs (217 atoms): 101 to 197 s each on 16 vCPUs (AMD EPYC, Intel Xeon)."]}